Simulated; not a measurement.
{"formula": "La2AgSb4", "space_group": "P-4m2", "property": "plasma frequency and Fermi velocity", "method": {"name": "r²SCAN+rVV10", "program": "The DFT code and BoltzTraP2 26.3.1", "known_error": "In our tests on 28 metals, its plasma frequencies missed the measured ones by 13% in the median and were mostly too high, most of all in the magnets Fe and FeSn, at 1.7 and 2.6 times the measured."}, "notes": ["BoltzTraP2 interpolated the bands from 1672 irreducible k-points. The sums over the Fermi surface are at 300 K, without spin–orbit coupling. The plasma frequency is Drude's, unscreened. All electrons are taken to have one mean free path λ, which isn't calculated. Correlations that make electrons heavier are left out."], "values": {"plasma_frequency_eV": 4.63, "rms_fermi_velocity_1e5_m_per_s": 7.59, "resistivity_times_mean_free_path_1e-16_ohm_m2": 19.4, "lowest_plasma_frequency_eV": 1.8, "highest_plasma_frequency_eV": 5.52, "resistivity_times_mean_free_path_along_best_axis_1e-16_ohm_m2": 13.9, "resistivity_times_mean_free_path_along_worst_axis_1e-16_ohm_m2": 93.2}, "structure": {"cell": {"a": 4.483, "c": 10.064}, "sites": [["La", "2g", 0, 0.5, 0.2437], ["Ag", "1a", 0, 0, 0], ["Sb", "1c", 0.5, 0.5, 0.5], ["Sb", "1d", 0, 0, 0.5], ["Sb", "2g", 0, 0.5, 0.8484]], "relaxed_in": "r²SCAN+rVV10", "starting_structure": "a calculated one from the Alexandria database"}, "ground_state": {"method": "r²SCAN+rVV10", "program": "dft", "energy_above_hull_meV_per_atom": 71, "magnetic_order": "none"}, "notes_on_the_results": {"notes": ["The plasma frequency is 5.52 eV in the ab plane and 1.80 along c, with a root mean square of 4.63. On their own k-mesh, these sums have 0.41 states per eV and atom at the Fermi level.", "The resistivity times λ is 13.9 × 10⁻¹⁶ Ω m² in the ab plane and 93.2 along c, with a harmonic mean of 19.4."]}, "run_times": {"this_property": ["r²SCAN+rVV10 single point with band energies (7 atoms, 216 k-points, bands at 50 k-points): 26 s on 4 vCPUs (AMD EPYC).", "r²SCAN+rVV10 single point with band energies, 8 runs (7 atoms, 216 k-points): from 14 s (bands at 115 k-points) to 62 s (bands at 1,672 k-points) on 16 vCPUs (AMD EPYC), summing to 3.8 min.", "BoltzTraP2, band interpolation and Boltzmann transport, 5 runs (7 atoms, 5 bands): from 4 s (115 irreducible k-points) to 25 s (1,672 irreducible k-points) on 4 vCPUs (AMD EPYC), summing to 48 s.", "Together these used 65 vCPU-minutes."]}}